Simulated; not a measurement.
{"formula": "RbIO4", "space_group": "I4_1/a", "property": "point defect", "of": {"defect": "F on O's site"}, "method": {"name": "DD-RSH-CAM supercell at one k-point, with the atoms held where r²SCAN left them after a search in PBEsol, and corrected for its size", "program": "VASP 6.6.1, with our DFT code for the band gap and the permittivities, and pydefect 0.10.1 for the correction", "known_error": "Seventeen donors' levels were 0.19 eV from measured ones on average, but the six deeper than 0.1 eV were 0.4 off and the worst 1.7."}, "notes": ["Charges from +1 to −1 were calculated, in a supercell of 60 atoms whose images lie 11.4 Å apart. There, at one mean-value k-point, away from Γ, VASP relaxed eleven defect structures with PBEsol, and then, with r²SCAN, the best at each charge that the defect held. A relaxation stops, often at its first step in the second functional, once it is predicted to gain under 4 meV more in the first or 8 meV in the second, and that gain is counted. One that runs out of steps may have up to 50 meV left. The size correction (after Kumagai and Oba) uses a static permittivity of 4.9 to 5.6 by axis.", "VASP then ran DD-RSH-CAM on three of the defect's structures and on the perfect cell, with the atoms held. Those are the states that were stable in r²SCAN or might become so, and the hybrid hasn't tested any other charge. The valence-band top is the perfect cell's highest level, moved by r²SCAN's step from its k-point to the true top, and the gap of 7.8 eV is DD-RSH-CAM's by our DFT code. These values leave out spin–orbit coupling, which hardly changes the ground state's gap. DD-RSH-CAM's share of exact exchange falls from 100% at short range to 39% at long range, which is the inverse of the crystal's electronic permittivity, and is half way between at 0.4 Å.", "Only the nearest neighbours are listed, so longer bonds may be left out.", "In our tests on nine oxides of Zn, Cd or main-group metals, DD-RSH-CAM's gap was always wider than the measured one, by 0.7 eV on average. So this gap may be too wide, and levels may lie nearer one edge or both than is given.", "The remaining notes are on the crystal's structure and ground state.", "The gap in r²SCAN is typically 20 to 30% too narrow, by our tests."], "caution": "Some of these results are doubtful; see the notes after them.", "values": {"host_band_gap_eV": 7.77, "stable_charges": [1, -1], "transition_levels": [{"charges": "+1/-1", "above_valence_band_eV": 4.61, "below_conduction_band_eV": 3.16}]}, "structure": {"origin_choice": 2, "cell": {"a": 5.954, "c": 12.894}, "sites": [["Rb", "4a", 0, 0.25, 0.125], ["I", "4b", 0, 0.25, 0.625], ["O", "16f", 0.1263, 0.0386, 0.7027]], "relaxed_in": "r²SCAN", "starting_structure": "a measured one from the Crystallography Open Database"}, "ground_state": {"method": "r²SCAN", "program": "our DFT code", "energy_above_hull_meV_per_atom": 93, "magnetic_order": "none"}, "notes_on_the_results": {"notes": ["As the Fermi level rises through the gap, the defect's charge goes from +1 to −1. (+1/−1) lies 4.61 eV above the valence-band top and 3.16 eV below the conduction-band bottom. It takes more than one electron at once (negative U), and there the charge 0 lies 0.24 eV higher.", "Counting from the valence-band top, the study from r²SCAN's energies, in HSE06's gap of 4.6 eV, has (+1/0) at 2.53 eV; (0/−1) at 2.61 eV. That puts (+1/0) 2.04 eV and (0/−1) 1.95 eV below HSE06's conduction-band bottom.", "At a charge of +1, it has 1 I at 1.89 Å, where O had 1 I at 1.78 Å, and lies 0.5 Å off the site. At a charge of −1, it has 1 I at 2.02 Å and 1 Rb at 2.79 Å, where O had 1 I at 1.78 Å and 1 Rb at 2.91 Å, and one O atom has moved 1.2 Å towards the defect's site.", "At a charge of −1, DD-RSH-CAM leaves a force of 3.0 eV/Å, net of any in the perfect cell, on an atom, so that state might gain up to some tenths of an eV by relaxing."]}, "run_times": {"this_property": ["Our DFT code, r²SCAN DFPT permittivity and Born charges with their ground state (12 atoms, 36 k-points, further k-points of its own for the field's response): 13 s on 16 vCPUs (AMD EPYC).", "Our DFT code, RPA@r²SCAN dielectric matrix at one q-point with its ground state (12 atoms, 4 k-points, 954 empty bands, 150 eV screening cutoff): 48 s on 16 vCPUs (Intel Xeon).", "Our DFT code, DD-RSH-CAM single point (12 atoms, 32 k-points): 21 s on 16 vCPUs (AMD EPYC).", "Our DFT code, DD-RSH-CAM's screened stand-in single point with band energies (12 atoms, 32 k-points, bands at 1 k-point): 43 s on 16 vCPUs (Intel Xeon).", "Our DFT code, r²SCAN single point (12 atoms, 36 k-points): 10 s on 4 vCPUs (Intel Xeon).", "Our DFT code, HSE06 single point with band energies (12 atoms, 32 k-points, bands at 1 k-point): 41 s on 16 vCPUs (Intel Xeon).", "Our DFT code, r²SCAN single point with band energies (12 atoms, 75 k-points, bands at 4 k-points): 18 s on 4 vCPUs (Intel Xeon).", "Our DFT code, r²SCAN DFPT Γ-point phonons, permittivity and Born charges with their ground state (12 atoms, 36 k-points, further k-points of its own for the field's response): 31 s on 16 vCPUs (Intel Xeon).", "pydefect, finite-size charge corrections, 12 runs: 1 to 3 s each on 4 vCPUs, summing to 25 s.", "Its runs, timed or not, include those on the perfect crystal, and the semilocal search for the defect's structures."]}}